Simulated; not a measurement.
{"series": "Wet etching of GeF₃–NH₂, with 3 further water molecules", "what_changes": "the etchant", "about": "These values are gathered from the members' own records, and the series may have further members that aren't given here. A pair of members is compared in the methods that have both. The methods disagree on it if two put it in opposite orders, each by more than any stated margin, and it's otherwise too close to tell if one is within that margin. Signs are counted likewise. A percentage is null where the mean size is within the margin. Agreement between methods doesn't show that they're right.", "quantities": [{"quantity": "the free-energy barrier at 25 °C, in kJ/mol, as the largest rise from the separate reactants, their complex or an intermediate", "methods_and_checks": ["Each cluster is a free molecule, whose name gives the bond that breaks after a dash, or as atoms 1 and 2 of its SMILES, and one step's rate isn't a film's etch rate. The functionals' values are def2-TZVPD single points by PySCF 2.15.1, in SMD water unless another continuum is named, on B3LYP-D4's structures, which a learned potential proposed, and with B3LYP-D4's vibrations. Any CCSD(T) is Psi4 1.11's DLPNO, with MP2's correction to the basis limit and ωB97M-V's solvation. The separate reactants are the cluster alone, and the etchant with its waters, each at 1 mol/L but for water, which is pure. Every method's barrier is along the path whose top is the lowest found by ωB97M-V, though it may start from a minimum beside that path, and every method's highest free energy is on that same path, which needn't be the lowest by the other methods. These calculations missed their check against measurements. ωB97M-V's barriers are 13 kJ/mol (17%) off on average for molecules in water, and order 49 of 53 clearly different pairs rightly, but its differences are about as far off as the measured ones are large. Against films' etch rates it's 27 kJ/mol (30%) off for Si, Ge and their compounds, and 44 (54%) too low for metals' oxides. It orders only 24 of 35 clear pairs of films rightly, and wrongly makes nitride faster than silica in dilute HF, and Ge slower than Si in H₂O₂.", {"for": ["OH⁻", "H₃O⁺ (hydrolysis)"], "about": "Water's own path also runs in such a bath, so a barrier above water's doesn't mean that this etchant slows the step."}, {"for": ["HF with H₃O⁺", "HCl"], "about": "The etchant's parts start together, and the cost of bringing them together from a dilute bath is left out."}], "members": [{"member": "water", "note": "Associative.", "ωB97M-V": 79.6, "PBE0-D3(BJ)": 75.8, "r²SCAN-D4": 76.1, "LC-ωPBE-D3(BJ)": 80.6, "CCSD(T)": 79.2, "ωB97M-V in C-PCM": 84.7}, {"member": "OH⁻", "note": "Associative.", "ωB97M-V": 45.6, "PBE0-D3(BJ)": 46.7, "r²SCAN-D4": 48.9, "LC-ωPBE-D3(BJ)": 49.8, "CCSD(T)": 45.8, "ωB97M-V in C-PCM": 43.9}, {"member": "H₃O⁺ (hydrolysis)", "note": "Associative.", "ωB97M-V": 101.1, "PBE0-D3(BJ)": 98.9, "r²SCAN-D4": 100.6, "LC-ωPBE-D3(BJ)": 104.5, "CCSD(T)": 99.6, "ωB97M-V in C-PCM": 111.7}, {"member": "HF", "note": "Associative.", "ωB97M-V": 93.2, "PBE0-D3(BJ)": 90.4, "r²SCAN-D4": 88.9, "LC-ωPBE-D3(BJ)": 95.3, "CCSD(T)": 93.4, "ωB97M-V in C-PCM": 96.2}, {"member": "F⁻", "note": "Associative.", "ωB97M-V": 72.2, "PBE0-D3(BJ)": 70.4, "r²SCAN-D4": 74.4, "LC-ωPBE-D3(BJ)": 75.4, "CCSD(T)": 65.5, "ωB97M-V in C-PCM": 66.6}, {"member": "HF₂⁻", "note": "Associative. Its record lists a doubt.", "ωB97M-V": 68.8, "PBE0-D3(BJ)": 68.5, "r²SCAN-D4": 69.9, "LC-ωPBE-D3(BJ)": 72.1, "ωB97M-V in C-PCM": 62.4}, {"member": "HF with H₃O⁺", "note": "Associative. Its zero leaves out the coming together of HF and H₃O⁺ from a dilute bath, whose free energy is +21 kJ/mol by ωB97M-V at 1 mol/L, from three waters round each.", "ωB97M-V": 97.2, "PBE0-D3(BJ)": 98.4, "r²SCAN-D4": 98.4, "LC-ωPBE-D3(BJ)": 101.9, "ωB97M-V in C-PCM": 108.3}, {"member": "H₃PO₄", "note": "Associative.", "ωB97M-V": 90.8, "PBE0-D3(BJ)": 89.4, "r²SCAN-D4": 90.2, "LC-ωPBE-D3(BJ)": 93.5, "ωB97M-V in C-PCM": 96.2}, {"member": "HCl", "note": "Associative. Its zero leaves out the coming together of Cl⁻ and H₃O⁺ from a dilute bath, whose free energy is +22 kJ/mol by ωB97M-V at 1 mol/L, from three waters round each.", "ωB97M-V": 85.8, "PBE0-D3(BJ)": 84.1, "r²SCAN-D4": 81.6, "LC-ωPBE-D3(BJ)": 87.7, "CCSD(T)": 86.9, "ωB97M-V in C-PCM": 90.2}, {"member": "H₂O₂, keeping its O–O bond", "note": "Associative. Its record lists a doubt.", "ωB97M-V": 85.3, "PBE0-D3(BJ)": 80.6, "r²SCAN-D4": 77.5, "LC-ωPBE-D3(BJ)": 86.8, "ωB97M-V in C-PCM": 87.1}], "agreement": {"margin": 4.0, "all methods": {"on_each_member's_sign": {"agree": 10, "disagree": 0}, "on_each_pair's_order": {"agree": 37, "disagree": 0, "too_close_to_tell": 8}}, "PBE0-D3(BJ) against ωB97M-V": {"on_each_member's_sign": {"agree": 10, "disagree": 0}, "on_each_pair's_order": {"agree": 40, "disagree": 0, "too_close_to_tell": 5}, "mean_difference": -1.64, "mean_absolute_difference_as_percent_of_the_mean_size": 2.6, "mean_absolute_difference_in_changes_between_members_as_percent_of_their_mean_size": 12.2}, "r²SCAN-D4 against ωB97M-V": {"on_each_member's_sign": {"agree": 10, "disagree": 0}, "on_each_pair's_order": {"agree": 37, "disagree": 0, "too_close_to_tell": 8}, "mean_difference": -1.31, "mean_absolute_difference_as_percent_of_the_mean_size": 3.5, "mean_absolute_difference_in_changes_between_members_as_percent_of_their_mean_size": 22.2}, "LC-ωPBE-D3(BJ) against ωB97M-V": {"on_each_member's_sign": {"agree": 10, "disagree": 0}, "on_each_pair's_order": {"agree": 40, "disagree": 0, "too_close_to_tell": 5}, "mean_difference": 2.8, "mean_absolute_difference_as_percent_of_the_mean_size": 3.4, "mean_absolute_difference_in_changes_between_members_as_percent_of_their_mean_size": 7.6}, "ωB97M-V in C-PCM against ωB97M-V": {"on_each_member's_sign": {"agree": 10, "disagree": 0}, "on_each_pair's_order": {"agree": 39, "disagree": 0, "too_close_to_tell": 6}, "mean_difference": 2.77, "mean_absolute_difference_as_percent_of_the_mean_size": 6.7, "mean_absolute_difference_in_changes_between_members_as_percent_of_their_mean_size": 37.9}, "CCSD(T) against ωB97M-V": {"on_each_member's_sign": {"agree": 6, "disagree": 0}, "on_each_pair's_order": {"agree": 15, "disagree": 0}, "mean_difference": -1.18, "mean_absolute_difference_as_percent_of_the_mean_size": 2.1, "mean_absolute_difference_in_changes_between_members_as_percent_of_their_mean_size": 12.9}}}, {"quantity": "the path's highest free energy above the separate reactants at 25 °C, in kJ/mol", "methods_and_checks": ["Each cluster is a free molecule, whose name gives the bond that breaks after a dash, or as atoms 1 and 2 of its SMILES, and one step's rate isn't a film's etch rate. The functionals' values are def2-TZVPD single points by PySCF 2.15.1, in SMD water unless another continuum is named, on B3LYP-D4's structures, which a learned potential proposed, and with B3LYP-D4's vibrations. Any CCSD(T) is Psi4 1.11's DLPNO, with MP2's correction to the basis limit and ωB97M-V's solvation. The separate reactants are the cluster alone, and the etchant with its waters, each at 1 mol/L but for water, which is pure. Every method's barrier is along the path whose top is the lowest found by ωB97M-V, though it may start from a minimum beside that path, and every method's highest free energy is on that same path, which needn't be the lowest by the other methods. These calculations missed their check against measurements. ωB97M-V's barriers are 13 kJ/mol (17%) off on average for molecules in water, and order 49 of 53 clearly different pairs rightly, but its differences are about as far off as the measured ones are large. Against films' etch rates it's 27 kJ/mol (30%) off for Si, Ge and their compounds, and 44 (54%) too low for metals' oxides. It orders only 24 of 35 clear pairs of films rightly, and wrongly makes nitride faster than silica in dilute HF, and Ge slower than Si in H₂O₂.", {"for": ["OH⁻", "H₃O⁺ (hydrolysis)"], "about": "Water's own path also runs in such a bath, so a barrier above water's doesn't mean that this etchant slows the step."}, {"for": ["HF with H₃O⁺", "HCl"], "about": "The etchant's parts start together, and the cost of bringing them together from a dilute bath is left out."}], "members": [{"member": "water", "ωB97M-V": 28.1, "PBE0-D3(BJ)": 25.4, "r²SCAN-D4": 25.3, "LC-ωPBE-D3(BJ)": 28.9, "CCSD(T)": 29.7, "ωB97M-V in C-PCM": 30.9}, {"member": "OH⁻", "ωB97M-V": 38.2, "PBE0-D3(BJ)": 35.2, "r²SCAN-D4": 32.4, "LC-ωPBE-D3(BJ)": 42.4, "CCSD(T)": 38.8}, {"member": "H₃O⁺ (hydrolysis)", "ωB97M-V": 37.1, "PBE0-D3(BJ)": 39.4, "r²SCAN-D4": 32.4, "LC-ωPBE-D3(BJ)": 40.4, "CCSD(T)": 55.4, "ωB97M-V in C-PCM": 43.8}, {"member": "HF", "ωB97M-V": 31.7, "PBE0-D3(BJ)": 28.5, "r²SCAN-D4": 29.1, "LC-ωPBE-D3(BJ)": 31.6, "ωB97M-V in C-PCM": 35.2}, {"member": "F⁻", "ωB97M-V": 28.1, "PBE0-D3(BJ)": 28.6, "r²SCAN-D4": 23.6, "LC-ωPBE-D3(BJ)": 32.8, "CCSD(T)": 28.4, "ωB97M-V in C-PCM": 31.4}, {"member": "HF₂⁻", "ωB97M-V": 40.1, "PBE0-D3(BJ)": 36.9, "r²SCAN-D4": 32.6, "LC-ωPBE-D3(BJ)": 44.8, "ωB97M-V in C-PCM": 40.1}, {"member": "HF with H₃O⁺", "ωB97M-V": 28.6, "PBE0-D3(BJ)": 29.0, "r²SCAN-D4": 30.6, "LC-ωPBE-D3(BJ)": 31.8, "ωB97M-V in C-PCM": 34.2}, {"member": "H₃PO₄", "ωB97M-V": 29.0, "PBE0-D3(BJ)": 24.5, "r²SCAN-D4": 23.3, "LC-ωPBE-D3(BJ)": 29.9, "ωB97M-V in C-PCM": 32.8}, {"member": "HCl", "ωB97M-V": 31.1, "PBE0-D3(BJ)": 28.3, "r²SCAN-D4": 29.7, "LC-ωPBE-D3(BJ)": 32.7, "CCSD(T)": 31.2, "ωB97M-V in C-PCM": 34.3}, {"member": "H₂O₂, keeping its O–O bond", "ωB97M-V": 32.4, "PBE0-D3(BJ)": 30.3, "r²SCAN-D4": 27.5, "LC-ωPBE-D3(BJ)": 34.1, "ωB97M-V in C-PCM": 38.3}]}, {"quantity": "the free energy of the whole reaction with the neutral reagent, between separate molecules with no explicit water at 25 °C, in kJ/mol", "methods_and_checks": ["Each cluster is a free molecule, whose name gives the bond that breaks after a dash, or as atoms 1 and 2 of its SMILES, and one step's rate isn't a film's etch rate. The functionals' values are def2-TZVPD single points by PySCF 2.15.1, in SMD water unless another continuum is named, on B3LYP-D4's structures, which a learned potential proposed, and with B3LYP-D4's vibrations. Any CCSD(T) is Psi4 1.11's DLPNO, with MP2's correction to the basis limit and ωB97M-V's solvation. The separate reactants are the cluster alone, and the etchant with its waters, each at 1 mol/L but for water, which is pure.", "Against eight measured equilibria, ωB97M-V's net reactions are 28 kJ/mol (109%) too favourable for the four in which HF replaces a borate's OH, and 6 (47%) off on average for the rest.", {"for": ["HF"], "about": "Against the NBS tables (Wagman et al., J. Phys. Chem. Ref. Data 11, Suppl. 2, 1982), ωB97M-V in SMD hydrates a lone HF 14 kJ/mol (43%) too weakly, and a water 4 kJ/mol (16%) too strongly, which by itself makes the side with HF too high."}], "members": [{"member": "water", "ωB97M-V": -2.9, "PBE0-D3(BJ)": -1.3, "r²SCAN-D4": -6.4, "LC-ωPBE-D3(BJ)": -0.7, "CCSD(T)": -2.2, "ωB97M-V in C-PCM": -6.5}, {"member": "HF", "ωB97M-V": 1.9, "PBE0-D3(BJ)": 4.7, "r²SCAN-D4": -4.2, "LC-ωPBE-D3(BJ)": 4.5, "CCSD(T)": 5.2, "ωB97M-V in C-PCM": 1.7}, {"member": "H₃PO₄", "ωB97M-V": 24.1, "PBE0-D3(BJ)": 25.8, "r²SCAN-D4": 21.4, "LC-ωPBE-D3(BJ)": 25.0, "CCSD(T)": 24.9, "ωB97M-V in C-PCM": 20.7}, {"member": "HCl", "ωB97M-V": -12.4, "PBE0-D3(BJ)": -14.4, "r²SCAN-D4": -16.0, "LC-ωPBE-D3(BJ)": -8.9, "CCSD(T)": -9.7, "ωB97M-V in C-PCM": -15.1}, {"member": "H₂O₂, keeping its O–O bond", "ωB97M-V": 33.2, "PBE0-D3(BJ)": 35.5, "r²SCAN-D4": 26.1, "LC-ωPBE-D3(BJ)": 38.2, "CCSD(T)": 32.7, "ωB97M-V in C-PCM": 27.9}], "agreement": {"margin": 4.0, "all methods": {"on_each_member's_sign": {"agree": 3, "disagree": 1, "too_close_to_tell": 1}, "on_each_pair's_order": {"agree": 9, "disagree": 0, "too_close_to_tell": 1}}, "PBE0-D3(BJ) against ωB97M-V": {"on_each_member's_sign": {"agree": 3, "disagree": 0, "too_close_to_tell": 2}, "on_each_pair's_order": {"agree": 10, "disagree": 0}, "mean_difference": 1.28, "mean_absolute_difference_as_percent_of_the_mean_size": 14.0, "mean_absolute_difference_in_changes_between_members_as_percent_of_their_mean_size": 8.7}, "r²SCAN-D4 against ωB97M-V": {"on_each_member's_sign": {"agree": 3, "disagree": 0, "too_close_to_tell": 2}, "on_each_pair's_order": {"agree": 9, "disagree": 0, "too_close_to_tell": 1}, "mean_difference": -4.6, "mean_absolute_difference_as_percent_of_the_mean_size": 30.9, "mean_absolute_difference_in_changes_between_members_as_percent_of_their_mean_size": 9.6}, "LC-ωPBE-D3(BJ) against ωB97M-V": {"on_each_member's_sign": {"agree": 3, "disagree": 0, "too_close_to_tell": 2}, "on_each_pair's_order": {"agree": 10, "disagree": 0}, "mean_difference": 2.84, "mean_absolute_difference_as_percent_of_the_mean_size": 19.1, "mean_absolute_difference_in_changes_between_members_as_percent_of_their_mean_size": 8.0}, "CCSD(T) against ωB97M-V": {"on_each_member's_sign": {"agree": 3, "disagree": 0, "too_close_to_tell": 2}, "on_each_pair's_order": {"agree": 10, "disagree": 0}, "mean_difference": 1.4, "mean_absolute_difference_as_percent_of_the_mean_size": 10.7, "mean_absolute_difference_in_changes_between_members_as_percent_of_their_mean_size": 8.1}, "ωB97M-V in C-PCM against ωB97M-V": {"on_each_member's_sign": {"agree": 3, "disagree": 0, "too_close_to_tell": 2}, "on_each_pair's_order": {"agree": 10, "disagree": 0}, "mean_difference": -3.04, "mean_absolute_difference_as_percent_of_the_mean_size": 20.4, "mean_absolute_difference_in_changes_between_members_as_percent_of_their_mean_size": 9.4}}}]}